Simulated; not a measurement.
{"formula": "Y3Au7Sn3", "space_group": "P6_3/m", "property": "Mössbauer parameters", "of": {"nucleus": "197Au"}, "method": {"name": "r²SCAN", "program": "dft", "known_error": "Those of linear gold(I) were 11 to 38% too small, and those of square-planar gold(III) up to 1.9 mm/s off, most of all where the measured one is near zero."}, "notes": ["Spin–orbit coupling is left out, which can move the gradients at and beside Au and Sn. In our tests it moved some heavy elements' by next to nothing, and Bi's in Bi₂Se₃ by over half.", "The line was fitted to shifts from −1.47 to +2.45 mm/s, so one outside that range may be further off."], "values": {"sites": {"Au1": {"isomer_shift_mm_per_s": null, "quadrupole_splitting_mm_per_s": -1.41, "Vzz_1e21_V_per_m2": -13.3, "asymmetry": 0, "Vzz_axis": "along c (towards a neighbouring Sn)"}, "Au2": {"isomer_shift_mm_per_s": null, "quadrupole_splitting_mm_per_s": -0.54, "Vzz_1e21_V_per_m2": -4.84, "asymmetry": 0.61, "Vzz_axis": "at 57° to its shortest bond (to Sn)"}}}, "structure": {"cell": {"a": 8.191, "c": 9.514}, "sites": [["Y", "6h", 0.3215, 0.0207, 0.25], ["Au", "2c", "1/3", "2/3", 0.25], ["Au", "12i", 0.015, 0.6669, 0.0976], ["Sn", "2b", 0, 0, 0], ["Sn", "4f", "1/3", "2/3", 0.5409]], "relaxed_in": "r²SCAN", "starting_structure": "a measured one from the Crystallography Open Database"}, "ground_state": {"method": "r²SCAN", "program": "dft", "energy_above_hull_meV_per_atom": 11, "magnetic_order": "none"}, "notes_on_the_results": {"notes": ["The parameters are for atoms at rest. Velocities are for the γ ray of 77.3 keV. The splitting has the sign of eQVzz, for the ground level's tabulated quadrupole moment Q of +547 mb (Stone, IAEA, INDC(NDS)-0833, 2021). A site's number counts its element's sites in the structure's order.", "At Au1 the isomer shift comes out as +3.72 mm/s.", "At Au2 the isomer shift comes out as +3.13 mm/s.", "By Löwdin's projections in the DFT code, Au1's d orbitals hold 9.63 electrons, and dxy + dx²−y² − (dxz + dyz)/2 − dz² is +0.03, with z along the axis of Vzz; Au2's d orbitals hold 9.66 electrons, and dxy + dx²−y² − (dxz + dyz)/2 − dz² is −0.01, with z along the axis of Vzz. These counts move charge from anions to cations, so they compare only between sites with like neighbours, and to about 0.03 electron. A positive imbalance makes Vzz more positive, but uneven p orbitals, which aren't counted, often outweigh it.", "The isomer shift is against a source in Pt, from the density at the nucleus by a straight line that is fitted to the measured shifts of 12 sites. It misses those by nearly a fifth of their range, so the shift isn't given as a value."]}, "run_times": {"this_property": ["r²SCAN single point with electric field gradients (26 atoms, 294 k-points): 4.3 min on 4 vCPUs (Intel Xeon).", "r²SCAN single point with electric field gradients on a coarser k-mesh as a check (26 atoms, 5×5×5 k-mesh): 2.5 min on 4 vCPUs (Intel Xeon).", "r²SCAN single point (26 atoms, 6×6×6 k-mesh): 23 s on 16 vCPUs (AMD EPYC).", "Together these used 33 vCPU-minutes."]}}